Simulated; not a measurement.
{"formula": "CsGd2Ag3Te5", "space_group": "Cmcm", "property": "Mössbauer parameters", "of": {"nucleus": "155Gd"}, "method": {"name": "r²SCAN+rVV10", "program": "dft", "known_error": "In our tests its isomer shifts missed 17 measured ones by 0.02 mm/s on average, of a range of 0.7."}, "notes": ["The parameters are for atoms at rest. Velocities are for the γ ray of 86.5 keV. The coupling is eQVzz, for the ground level's tabulated quadrupole moment Q of +1270 mb (Stone, IAEA, INDC(NDS)-0833, 2021).", "The isomer shift is against a source in SmPd₃, from the density at the nucleus by a straight line that is fitted to the measured shifts of 17 sites. Thirteen of those sites are in closely related silicides, and none is in an oxide. In our tests on three metals, Vzz was 0.4 to 1.6 times the measured one.", "Spin–orbit coupling is left out, which can move the gradients at and beside Gd and Te. In our tests it moved some heavy elements' by next to nothing, and Bi's in Bi₂Se₃ by over half.", "The gradients are those of the magnetic state, whose order, uneven filling of the orbitals or slight distortion can give a site a gradient or an asymmetry that the structure's symmetry forbids.", "The remaining notes are on the crystal's structure and ground state.", "The gap in r²SCAN+rVV10 is typically 20 to 30% too narrow, by our tests.", "With spin–orbit coupling a gap in r²SCAN+rVV10 is usually too narrow, so it needn't be nearer the real one than the gap without.", "r²SCAN+rVV10 can choose the wrong magnetic order, or give one to a crystal that really has none."], "caution": "The crystal's structure or ground state is in some doubt; see the notes after the results.", "values": {"sites": {"Gd": {"isomer_shift_mm_per_s": 0.58, "quadrupole_coupling_mm_per_s": -2.18, "Vzz_1e21_V_per_m2": -4.96, "asymmetry": 0.42, "Vzz_axis": "towards a neighbouring Te"}}}, "structure": {"cell": {"a": 4.556, "b": 16.175, "c": 18.611}, "sites": [["Cs", "4c", 0, 0.0573, 0.25], ["Ag", "4c", 0, 0.3407, 0.25], ["Ag", "8f", 0, 0.4169, 0.5317], ["Gd", "8f", 0, 0.1922, 0.594], ["Te", "4c", 0, 0.7442, 0.25], ["Te", "8f", 0, 0.1749, 0.0719], ["Te", "8f", 0, 0.4372, 0.1197]], "relaxed_in": "r²SCAN+rVV10", "starting_structure": "a measured one from the Crystallography Open Database"}, "ground_state": {"method": "r²SCAN+rVV10", "program": "dft", "energy_above_hull_meV_per_atom": 0, "magnetic_order": "antiferromagnetic"}, "notes_on_the_results": {"notes": ["No hyperfine field is given, since in our tests at Eu and Gd its contact part was 3 to 8 times the whole measured field.", "The remaining notes are on the crystal's structure and ground state.", "The ground state's band edges weren't searched for again with spin–orbit coupling, so its gap with that may be too wide."]}, "run_times": {"this_property": ["r²SCAN+rVV10 single point with electric field gradients (44 atoms, 48 k-points, spin-polarised): 7.8 min on 16 vCPUs (AMD EPYC)."]}}